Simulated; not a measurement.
{"formula": "MnTiS4", "space_group": "P2/m", "property": "band gap", "method": {"name": "HSE06, without phonons or spin–orbit coupling", "program": "dft", "known_error": "In our tests on 44 magnetic insulators of 3d metals, HSE06 missed the measured gap, mostly an edge of absorption, by 0.7 eV on average, and was usually too wide."}, "notes": ["Whether the gap is direct is judged in the zone of the magnetic cell, which is twice as large as the crystal's primitive cell and folds its bands.", "HSE06 can hold up moments and open a false gap in a compound that is really a metal, as many with one d electron or a mixed valence are.", "The remaining notes are on the crystal's structure and ground state.", "r²SCAN+rVV10 can choose the wrong magnetic order, or give one to a crystal that really has none."], "caution": "The crystal's structure or ground state is in some doubt; see the notes after the results.", "structure": {"cell": {"a": 5.794, "b": 3.376, "c": 6.183, "beta": 107.85}, "sites": [["Mn", "1a", 0, 0, 0], ["Ti", "1e", 0.5, 0.5, 0], ["S", "2m", 0.2486, 0, 0.7627], ["S", "2n", 0.2314, 0.5, 0.2312]], "relaxed_in": "r²SCAN+rVV10", "starting_structure": "a calculated one from the Alexandria database"}, "values": {"band_gap_eV": 0.48, "gap_type": "indirect", "least_direct_gap_eV": 0.71}, "ground_state": {"method": "r²SCAN+rVV10", "program": "dft", "energy_above_hull_meV_per_atom": 32, "band_gap_eV": 0.17, "magnetic_order": "antiferromagnetic"}, "notes_on_the_results": {"notes": ["The remaining notes are on the crystal's structure and ground state.", "Calculated moments can open a gap as narrow as this crystal's in one that is really a metal, as r²SCAN's do in TaSe₂, though a real gap may also be wider."]}, "run_times": {"this_property": ["HSE06 single point with band energies, 2 runs (12 atoms, 30 k-points, spin-polarised): 35 s (bands at 11 k-points) and 42 s (bands at 5 k-points) on 16 vCPUs (AMD EPYC).", "PBEsol+U single point, 6 runs (12 atoms, 12 k-points, spin-polarised): 7 to 16 s each on 4 vCPUs (AMD EPYC), summing to 56 s.", "PBEsol+U search for the lowest filling of the orbitals (12 atoms, 12 k-points, spin-polarised, light settings): 20 s on 4 vCPUs (AMD EPYC).", "HSE06 single point with band energies (12 atoms, 30 k-points, bands at 11 k-points, spin-polarised): 4.7 min on 16 vCPUs (AMD EPYC).", "Together these used 1.7 vCPU-hours."]}}